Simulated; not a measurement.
{"formula": "NiRuSi", "space_group": "Pnma", "property": "band gap", "method": {"name": "HSE06, without phonons or spin–orbit coupling", "program": "dft", "known_error": "In our tests HSE06 closed several narrow gaps, of up to 0.3 eV, and an optical one of 0.75 eV. A zero can also be false where the real crystal has a lower symmetry."}, "structure": {"cell": {"a": 5.503, "b": 3.707, "c": 6.962}, "sites": [["Ni", "4c", 0.1523, 0.25, 0.0618], ["Ru", "4c", 0.0274, 0.25, 0.6886], ["Si", "4c", 0.2473, 0.25, 0.381]], "relaxed_in": "r²SCAN", "starting_structure": "a guess, made by putting other elements into another crystal's structure, and relaxing or resizing it with learned potentials"}, "values": {"band_gap_eV": 0.0}, "ground_state": {"method": "r²SCAN", "program": "dft", "energy_above_hull_meV_per_atom": 0, "band_gap_eV": 0.0, "magnetic_order": "none"}, "run_times": {"this_property": ["HSE06 single point with band energies (12 atoms, 108 k-points, bands at 11 k-points): 31 s on 16 vCPUs (AMD EPYC)."]}}